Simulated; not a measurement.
{"formula": "Ti8Ge2C3N3", "space_group": "P-3m1", "property": "Bader charges", "method": {"name": "r²SCAN, with Bader's analysis of the density", "program": "our DFT code", "known_error": "In our tests on over 100 crystals, our DFT code's and VASP's mean charges of an element differed by 0.01 e in the median, and by about 0.3 e at most, in perchlorates, where our DFT code's match a calculation with all the electrons."}, "notes": ["Sites are numbered by element in the order of the structure's list, and are given only where an element's atoms differ by 0.05 e or more.", "A Bader charge is not an oxidation state: in a salt it's usually smaller, and in an alloy it also counts how the atoms share the space.", "Our own script averages the atoms' charges, and gives any maximum of the density on a bond between two like atoms of a non-metal or metalloid to those atoms.", "Electrons between the atoms, as in an electride, count as an atom's unless the density has a maximum there."], "structure": {"cell": {"a": 3.045, "c": 22.716}, "sites": [["Ti", "2c", 0, 0, 0.1604], ["Ti", "2c", 0, 0, 0.3435], ["Ti", "2d", "1/3", "2/3", 0.0535], ["Ti", "2d", "1/3", "2/3", 0.4453], ["Ge", "2d", "1/3", "2/3", 0.2517], ["C", "1a", 0, 0, 0], ["C", "2d", "1/3", "2/3", 0.8881], ["N", "1b", 0, 0, 0.5], ["N", "2d", "1/3", "2/3", 0.6069]], "relaxed_in": "r²SCAN", "starting_structure": "a calculated one from the Open Quantum Materials Database"}, "values": {"mean_charges_e": {"Ti": 1.66, "Ge": -1.04, "C": -1.88, "N": -1.86}, "charges_of_unlike_sites_e": {"Ti1": 1.55, "Ti2": 1.5, "Ti3": 1.76, "Ti4": 1.82, "N1": -1.81, "N2": -1.88}, "mean_basin_volumes_Å3": {"Ti": 8.5, "Ge": 21.1, "C": 12.5, "N": 11.6}}, "ground_state": {"method": "r²SCAN", "program": "our DFT code", "energy_above_hull_meV_per_atom": 21, "magnetic_order": "none"}, "run_times": {"this_property": ["Our DFT code, r²SCAN single point with Bader charges (16 atoms, 768 k-points): 12 s on 16 vCPUs (AMD EPYC)."]}}